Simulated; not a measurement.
{"formula": "Cr2GaN", "space_group": "P6_3/mmc", "property": "surface energy and work function", "of": {"face": "(1 0 -1 1)", "terminations": ["Cr, with N at 1.08 Å beneath it as cut", "Ga, with Cr at 0.43 Å and N at 1.06 Å beneath it as cut"]}, "method": {"name": "r²SCAN on a slab", "program": "dft", "known_error": "In our r²SCAN tests on four faces of Fe and Ni, work functions were 0.25 to 1.0 eV too low, and Fe's mean surface energy matched measurement; other magnets' are untested."}, "notes": ["The slab was started in the crystal's magnetic order, and no other was tried at the face.", "The surface stress is rough: in our test on one face of a metal, it went from 0.8 to 1.9 N/m with the mesh and the thickness.", "The moments are sizes, for each element's outermost atoms, however deep those lie. Each is within a sphere whose radius is about 0.4 of its atom's shortest bond, so a change in that bond at the face changes the value by that alone.", "The cut isn't flat, but goes round some atoms.", "The cut breaks 32.1 Cr–Cr (2.77 to 2.96 Å), 13.4 Cr–Ga (2.63 to 2.67 Å), 10.7 Cr–N (2.03 Å) and 10.7 Ga–Ga (2.84 to 2.96 Å) bonds per nm², for the two new faces together.", "The slab's two sides differ, so its energy and stress are their means, and any pair of numbers is in the order of the terminations.", "The slab is bare and stoichiometric. A learned potential (PET-OMat) chose its cut and starting positions, from which r²SCAN relaxed it, with its middle held. A reconstruction may have been missed, and no other thickness was tried.", "The remaining notes are on the crystal's structure and ground state.", "r²SCAN can give a metal moments that are too large, or that the real one lacks, and can choose the wrong order."], "caution": "The crystal's structure or ground state is in some doubt; see the notes after the results.", "structure": {"cell": {"a": 2.881, "c": 12.941}, "sites": [["Cr", "4f", "1/3", "2/3", 0.5898], ["Ga", "2c", "1/3", "2/3", 0.25], ["N", "2a", 0, 0, 0]], "relaxed_in": "r²SCAN", "starting_structure": "a calculated one from the Materials Project", "slab": {"atoms": 80, "thickness_A": 12.4, "surface_cell": {"a": 5.68, "b": 13.28, "gamma": 83.3}}}, "values": {"mean_surface_energy_J_per_m2": 1.55, "work_function_eV": [3.97, 4.39], "mean_tensile_surface_stress_averaged_over_directions_N_per_m": 1.3, "outer_atoms_move_out_from_slab_middle_A": [{"Cr": -0.21}, {"Ga": -0.05}], "moment_within_spheres_of_topmost_atoms_μB": [{"Cr": 2.8}, {"Cr": 2.68}], "their_moment_within_spheres_in_the_crystal_μB": [{"Cr": 2.2}, {"Cr": 2.2}]}, "ground_state": {"method": "r²SCAN", "program": "dft", "energy_above_hull_meV_per_atom": 32, "magnetic_order": "antiferromagnetic"}, "notes_on_the_results": {"notes": ["Another cut of this face gives 1.55 J/m², as the mean of its two sides.", "The remaining notes are on the crystal's structure and ground state.", "In its magnetic order, a distortion strains the crystal by up to 3.0% and shifts atoms by up to 0.06 Å, which is averaged out in the structure that is given."]}, "run_times": {"this_property": ["The learned potential PET-OMat, first guess at the structure, which DFT may not use (16 atoms): 8 s on 4 vCPUs (AMD EPYC).", "The learned potential PET-OMat, screening and relaxations of candidate slabs, 4 runs: from 16 s (at most 121 atoms) to 3.4 min (at most 96 atoms, 9 faces) on 16 vCPUs (AMD EPYC), summing to 5.7 min.", "r²SCAN relaxation in a fixed cell, 4 runs (spin-polarised, cell with vacuum): from 51 s (16 atoms, 104 k-points, 7 steps) to 12 min (80 atoms, 21 k-points, 7 steps) on 16 vCPUs (AMD EPYC), summing to 18 min.", "r²SCAN single point, 7 runs (spin-polarised): from 38 s (16 atoms, 1,330 k-points) to 2.9 min (32 atoms, 114 k-points, cell with vacuum) on 16 vCPUs (AMD EPYC), summing to 10 min.", "r²SCAN single point (80 atoms, 50 k-points, spin-polarised, cell with vacuum): 8.1 min on 32 vCPUs (AMD EPYC).", "r²SCAN relaxation in a fixed cell (80 atoms, 21 k-points, spin-polarised, cell with vacuum, 7 steps): 6.0 min on 16 vCPUs (AMD EPYC).", "r²SCAN single point (80 atoms, 50 k-points, spin-polarised, cell with vacuum): 11 min on 16 vCPUs (AMD EPYC).", "Together these used 18 vCPU-hours.", "These runs were for 5 cuts of its faces together."]}}